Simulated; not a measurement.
{"formula": "NbO2Cl", "space_group": "Pnma", "property": "effective masses", "method": {"name": "r²SCAN+rVV10 without spin–orbit coupling or phonons, as the bare bands' conductivity masses, averaged over each edge's carriers at 300 K", "program": "The DFT code and BoltzTraP2 26.3.1", "known_error": "We have no test on bands as narrow as its holes', whose masses depend strongly on the functional, and whose real carriers often hop as small polarons, while in our tests the electrons' masses of 12 semiconductors were 8% off HSE06's."}, "notes": ["The layers lie in the bc plane.", "A carrier's mass is the harmonic mean over directions.", "The distance to the next band is the least at one k-point, among the states within 0.1 eV of the edge.", "Coordinates of k are in the reciprocal axes of the conventional cell.", "The remaining notes are on the crystal's structure and ground state.", "The gap in r²SCAN+rVV10 is typically 20 to 30% too narrow, by our tests."], "structure": {"cell": {"a": 18.184, "b": 3.625, "c": 3.858}, "sites": [["Nb", "4c", 0.0794, 0.25, 0.0224], ["O", "4c", 0.0906, 0.25, 0.4861], ["O", "4c", 0.4652, 0.25, 0.4579], ["Cl", "4c", 0.3169, 0.25, 0.4867]], "relaxed_in": "r²SCAN+rVV10", "starting_structure": "a calculated one from the Alexandria database"}, "values": {"electron_mass_mₑ": 0.9, "electron_masses_by_direction_mₑ": {"along c": 0.43, "along b": 1.1, "along a": 18}, "electron_mass_within_layers_mₑ": 0.61, "electron_density_of_states_mass_mₑ": 1.5, "effective_density_of_conduction_states_at_300_K_per_cm3": 4.8e+19, "conduction_bottom_at": "Γ", "distance_to_the_next_conduction_band_eV": 0.0, "hole_mass_mₑ": 3.0, "hole_masses_by_direction_mₑ": {"along a": 2.5, "along c": 3.3, "along b": 3.4}, "hole_mass_within_layers_mₑ": 3.3, "hole_density_of_states_mass_mₑ": 7.2, "effective_density_of_valence_states_at_300_K_per_cm3": 4.8e+20, "valence_top_at": "near k = (0, 0, 0.11)", "distance_to_the_next_valence_band_eV": 0.0}, "ground_state": {"method": "r²SCAN+rVV10", "program": "dft", "energy_above_hull_meV_per_atom": 11, "magnetic_order": "none"}, "run_times": {"this_property": ["r²SCAN+rVV10 single point with band energies, 6 runs (16 atoms, 40 k-points): from 9 s (bands at 55 k-points) to 15 s (bands at 228 k-points) on 16 vCPUs, summing to 72 s.", "r²SCAN+rVV10 single point with band energies (16 atoms, 40 k-points, bands at 1 k-point): 14 s on 4 vCPUs (Intel Xeon).", "BoltzTraP2, band interpolation and Boltzmann transport (16 atoms, 10 bands, 716 irreducible k-points): 21 s on 4 vCPUs (AMD EPYC).", "Together these used 22 vCPU-minutes."]}}